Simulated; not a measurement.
{"formula": "SrBi2O3(TeO3)", "space_group": "R3", "property": "spin–orbit splittings at the band edges", "method": {"name": "r²SCAN with spin–orbit coupling", "program": "dft", "known_error": "In our tests on 11 semiconductors with no atom heavier than tellurium, r²SCAN's split-off energies were typically 5% under the measured ones (in Carrier and Wei, arXiv:cond-mat/0403409), while its gaps are usually too narrow, and its spin splittings have had only one test against measurement (Sakano et al., arXiv:1205.3005)."}, "notes": ["The bands, and so the gap, were made self-consistent with spin–orbit coupling, with no atom moved.", "Coordinates of k are in the reciprocal axes of the conventional cell.", "The remaining notes are on the crystal's structure and ground state.", "With spin–orbit coupling a gap in r²SCAN is usually too narrow, so it needn't be nearer the real one than the gap without."], "values": {"r²SCAN_gap_without_the_coupling_eV": 3.02, "r²SCAN_gap_with_the_coupling_eV": 2.43, "valence_top_at": "near k = (0.02, 0, 0.02)", "conduction_bottom_at": "near k = (0.42, −0.23, 0.9)", "valence_spin_splitting_meV": 6, "valence_spin_splitting_coefficient_α_eV_Å": 0.13, "conduction_spin_splitting_meV": 660}, "structure": {"cell": {"a": 6.226, "c": 15.644}, "sites": [["Sr", "3a", 0, 0, 0], ["Bi", "3a", 0, 0, 0.2135], ["Bi", "3a", 0, 0, 0.745], ["Te", "3a", 0, 0, 0.5321], ["O", "9b", 0.0258, 0.7615, 0.6013], ["O", "9b", 0.0917, 0.3713, 0.7925]], "relaxed_in": "r²SCAN", "starting_structure": "a calculated one from the Alexandria database"}, "ground_state": {"method": "r²SCAN", "program": "dft", "energy_above_hull_meV_per_atom": 106, "magnetic_order": "none"}, "notes_on_the_results": {"notes": ["Without the coupling, neither edge is a threefold level that lies clear of the other bands, so no split-off energy is given.", "Spins at the valence edge: the band's two branches lie 6.1 meV apart. The edge lies 0.026 Å⁻¹ from Γ, where time reversal makes them meet, and 1.2 meV higher than the band there. Near Γ they part by 2αk, with a linear coefficient α of 0.13 eV Å across [0 0 1] and next to nothing along it. The spins mix Rashba's pattern with a radial one. Their component along any one axis makes up at most 50% of their squared length, with each direction of k weighted by its splitting squared. Rashba's pattern makes up 30% of the spins' squared length, with the same weights.", "Spins at the conduction edge: the band's two branches lie 655 meV apart. The edge is a valley away from the k-points at which time reversal makes them meet, so it has no linear coefficient. Of such points the band comes nearest to the edge at the zone-boundary point k = (0, 0.5, 1), 278 meV higher, near which its branches part by 2αk, with α of 1.67 eV Å roughly along [3 2 0], 1.26 roughly along [1 −3 0], and next to nothing at right angles to both.", "The remaining notes are on the crystal's structure and ground state.", "Without spin–orbit coupling, a wide gap in r²SCAN of an oxide of Bi is typically within about 10% of the measured edge of absorption."]}, "run_times": {"this_property": ["r²SCAN+SOC single point with band energies (10 atoms, 4×4×4 k-mesh, with a search for the band edges over many further k-points): 20 s on 16 vCPUs (AMD EPYC)."]}}